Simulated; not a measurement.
{"formula": "ZnBeTe2", "space_group": "R3m", "property": "spin–orbit splittings at the band edges", "method": {"name": "r²SCAN with spin–orbit coupling", "program": "dft", "known_error": "In our tests on 11 semiconductors with no atom heavier than tellurium, r²SCAN's split-off energies were typically 5% under the measured ones (in Carrier and Wei, arXiv:cond-mat/0403409), while its gaps are usually too narrow, and its spin splittings have had only one test against measurement (Sakano et al., arXiv:1205.3005)."}, "notes": ["The bands, and so the gap, were made self-consistent with spin–orbit coupling, with no atom moved.", "Coordinates of k are in the reciprocal axes of the conventional cell.", "The remaining notes are on the crystal's structure and ground state.", "The gap in r²SCAN+rVV10 is typically 20 to 30% too narrow, by our tests.", "With spin–orbit coupling a gap in r²SCAN+rVV10 is usually too narrow, so it needn't be nearer the real one than the gap without."], "values": {"r²SCAN_gap_without_the_coupling_eV": 2.18, "r²SCAN_gap_with_the_coupling_eV": 1.9, "valence_top_at": "Γ", "conduction_bottom_at": "zone-boundary point k = (0, 0.5, 1)", "valence_split_off_energy_eV": 0.86, "valence_spin_splitting_meV": 0, "valence_spin_splitting_coefficient_α_eV_Å": "under 0.05", "conduction_spin_splitting_meV": 0, "conduction_spin_splitting_coefficient_α_eV_Å": 0.13}, "structure": {"cell": {"a": 4.146, "c": 20.369}, "sites": [["Zn", "3a", 0, 0, 0], ["Be", "3a", 0, 0, 0.4988], ["Te", "3a", 0, 0, 0.1286], ["Te", "3a", 0, 0, 0.6184]], "relaxed_in": "r²SCAN+rVV10", "starting_structure": "a calculated one from the Alexandria database"}, "ground_state": {"method": "r²SCAN+rVV10", "program": "dft", "energy_above_hull_meV_per_atom": 28, "magnetic_order": "none"}, "notes_on_the_results": {"notes": ["Without the coupling, the valence edge at Γ has three levels within 211 meV. With it, the second pair of levels there lies 148 meV lower than the first, and the third 957 meV lower. That fits one threefold level which the crystal field has split, with a split-off energy of 865 meV, though the levels' orbitals weren't examined.", "Without the coupling, the conduction edge isn't a threefold level that lies clear of the other bands, so it gets no split-off energy.", "Spins at the valence edge: the band's two branches lie within 1 meV of each other. Near Γ they have no splitting that is linear in k, or one with a coefficient under 0.05 eV Å. The fit gives about 0.009, which is too small to be resolved here.", "Spins at the conduction edge: the band's two branches lie within 1 meV of each other. Near the zone-boundary point k = (0, 0.5, 1) they part by 2αk, with a linear coefficient α of 0.13 eV Å across [0 0 1] and next to nothing along it. The spins mix Rashba's pattern with Dresselhaus's. Their component along any one axis makes up at most 54% of their squared length, with each direction of k weighted by its splitting squared. Rashba's pattern makes up 60% of the spins' squared length, with the same weights."]}, "run_times": {"this_property": ["r²SCAN single point, 2 runs (4 atoms): 5 s (108 k-points) and 10 s (392 k-points) on 4 vCPUs (AMD EPYC).", "r²SCAN single point with band energies, 2 runs (4 atoms, 108 k-points): 6 s (bands at 8 k-points) and 9 s (bands at 68 k-points) on 4 vCPUs (AMD EPYC).", "r²SCAN+SOC single point with band energies (4 atoms, 108 k-points, with a search for the band edges over many further k-points): 9 s on 16 vCPUs (AMD EPYC).", "Together these used 4.4 vCPU-minutes."]}}